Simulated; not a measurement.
{"material": "amorphous Ga₀.₈Si₀.₂O₁.₆ on 4H-SiC", "family": "amorphous insulators on GaN and silicon carbide", "design": {"channel": "4H-SiC", "host": "Ga", "guest": "Si", "share": 0.2, "nitrogen": 0}, "what": "one cell of amorphous Ga₀.₈Si₀.₂O₁.₆", "formula": "Ga36O72Si9", "method": "Quenched from the melt with the learned potential PET-MAD, which also gave the vibrations, and relaxed with its cell in r²SCAN (our DFT code). The gap with vibrations is from one snapshot, so its difference from the gap at rest is noisy. A gap is at Γ. It passes over one filled level for every 20 anions, and up to as many empty ones that are spread over fewer than ten atoms. The optical permittivity is from r²SCAN in VASP.", "check_against_measurements": {"summary": "Barriers for holes were compared with 18 photoemission values from three groups, mostly of simple oxides on GaN. A change of insulator within one group's values was 0.63 eV off, against 1.03 eV for predicting no change, but among the metal oxides alone it was hardly better than predicting no change. Barriers for electrons failed the same check (1.6 eV off, no better than no change), and oxynitrides, the interface's own dipole and the other properties are unchecked.", "properties": {"barrier for holes": {"bar": "missed, with an error in a change of 0.63 eV, where 0.5 was allowed and predicting no change gives 1.03", "least_change_taken_as_resolved": "0.65 eV"}}, "failed": {"barrier for electrons": "an error in a change of 1.63 eV, against a bar of 0.50 and 1.60 for predicting no change"}}, "known_limit": "Against 12 measured cases on GaN and SiC, ten of this method's conduction edges were within about 0.8 eV, as often high as low. MgO's was about 3 eV too low, and that of an oxide of Al and Ti 1.5 eV too high. So a change in the barrier for electrons between insulators was no better than predicting none.", "caveats": ["By our own rule, a cell is partly crystallised if its cations' strongest Bragg peak is over half a perfect crystal's. Glassy ones have 0.15 to 0.4 of it, and some lie between.", "The hybrid's gaps of these glasses can miss those of real films by about 2 eV either way. Silica's is 9.9 eV against a measured 8.9 (Afanas'ev and Stesmans, 2000), and MgO's barriers on GaN are 2.3 eV for holes and 0.1 for electrons, against a measured 1.2 and 2.8 (Supardan and colleagues, 2019)."], "quench_ps": 14.7, "partly_crystallised": false, "density_g_cm3": 4.134, "optical_permittivity_zz": 2.882, "gap_ev": {"r2scan": 3.021, "hse06": 4.199, "dielectric_dependent_pbe0": 5.948, "dielectric_dependent_pbe0_with_vibrations": 5.75}, "cations": {"Ga": {"anions_around": 4.333, "median_bond_angstrom": 1.875}, "Si": {"anions_around": 4.0, "median_bond_angstrom": 1.619}}, "largest_force_left_ev_angstrom": 0.013, "structure_from_learned_potential": {"lattice_angstrom": [[11.67, 0.0, 0.0], [0.0, 11.67, 0.0], [0.0, 0.0, 11.67]], "sites_fractional": [["O", 0.4236, 0.475, 0.0389], ["O", 0.5546, 0.5258, 0.8149], ["O", 0.0765, 0.0319, 0.0864], ["O", 0.4368, 0.2903, 0.849], ["O", 0.784, 0.1752, 0.081], ["O", 0.8072, 0.3422, 0.4703], ["O", 0.9875, 0.5052, 0.857], ["Ga", 0.1068, 0.0861, 0.5995], ["O", 0.587, 0.558, 0.195], ["O", 0.9125, 0.8273, 0.1534], ["O", 0.7263, 0.6887, 0.816], ["O", 0.1473, 0.1969, 0.2254], ["O", 0.229, 0.224, 0.7221], ["O", 0.3157, 0.9785, 0.1503], ["Ga", 0.4985, 0.4207, 0.9101], ["O", 0.2163, 0.3892, 0.9187], ["Ga", 0.0855, 0.6149, 0.9], ["Ga", 0.2674, 0.4644, 0.0399], ["O", 0.0702, 0.6118, 0.2402], ["Si", 0.7986, 0.2137, 0.2134], ["O", 0.3292, 0.7618, 0.9948], ["Ga", 0.0712, 0.4569, 0.205], ["Si", 0.3263, 0.1775, 0.6362], ["Ga", 0.3647, 0.094, 0.0484], ["Ga", 0.8644, 0.9386, 0.5764], ["O", 0.6319, 0.2733, 0.6905], ["Ga", 0.2045, 0.6777, 0.1652], ["O", 0.3416, 0.6317, 0.2178], ["O", 0.7344, 0.9071, 0.9147], ["Ga", 0.7699, 0.3523, 0.7284], ["Ga", 0.9455, 0.7086, 0.2748], ["Ga", 0.9207, 0.4263, 0.969], ["O", 0.1943, 0.6926, 0.8236], ["O", 0.9846, 0.7878, 0.4009], ["Si", 0.0835, 0.8758, 0.4385], ["Si", 0.4836, 0.2147, 0.3297], ["Ga", 0.2834, 0.276, 0.2208], ["O", 0.3577, 0.841, 0.3541], ["O", 0.6145, 0.3733, 0.0128], ["O", 0.0139, 0.3856, 0.3373], ["Ga", 0.9441, 0.1882, 0.8071], ["O", 0.7966, 0.0789, 0.5295], ["Ga", 0.7089, 0.2547, 0.9754], ["O", 0.0196, 0.9522, 0.5441], ["O", 0.5609, 0.2016, 0.4519], ["Ga", 0.4704, 0.9387, 0.311], ["O", 0.2602, 0.1137, 0.9292], ["O", 0.4845, 0.0882, 0.2728], ["O", 0.026, 0.1838, 0.4914], ["Ga", 0.531, 0.4155, 0.1451], ["Ga", 0.6378, 0.9984, 0.9973], ["Ga", 0.4415, 0.9301, 0.7007], ["Ga", 0.0302, 0.1906, 0.099], ["O", 0.6008, 0.9437, 0.4086], ["O", 0.3631, 0.6691, 0.5154], ["O", 0.7512, 0.4993, 0.6982], ["O", 0.6027, 0.6733, 0.6472], ["Ga", 0.8185, 0.6766, 0.9465], ["O", 0.0006, 0.3649, 0.0917], ["O", 0.2542, 0.0912, 0.5539], ["Ga", 0.7392, 0.5767, 0.1599], ["Ga", 0.1657, 0.9645, 0.1993], ["O", 0.8159, 0.0993, 0.816], ["O", 0.3717, 0.2397, 0.0972], ["O", 0.1551, 0.8902, 0.9245], ["O", 0.5461, 0.3122, 0.2548], ["Ga", 0.6699, 0.0839, 0.4283], ["Ga", 0.6914, 0.8131, 0.7001], ["O", 0.2249, 0.419, 0.1879], ["O", 0.8441, 0.5722, 0.2816], ["O", 0.5094, 0.824, 0.1926], ["O", 0.8993, 0.2758, 0.6809], ["O", 0.1647, 0.5847, 0.0395], ["Si", 0.6555, 0.5849, 0.7448], ["O", 0.8115, 0.5332, 0.0232], ["Ga", 0.5059, 0.6122, 0.5261], ["O", 0.6151, 0.141, 0.9167], ["Ga", 0.5368, 0.1822, 0.7851], ["O", 0.191, 0.814, 0.4987], ["O", 0.4289, 0.0968, 0.7053], ["Si", 0.2569, 0.8023, 0.8791], ["O", 0.0499, 0.0794, 0.7453], ["O", 0.4063, 0.8886, 0.5588], ["O", 0.9536, 0.9598, 0.9232], ["Si", 0.7704, 0.8374, 0.1595], ["O", 0.7626, 0.789, 0.29], ["Ga", 0.4079, 0.8619, 0.0784], ["O", 0.7834, 0.3524, 0.2221], ["O", 0.5595, 0.4698, 0.5195], ["Ga", 0.5407, 0.3261, 0.5604], ["O", 0.82, 0.3246, 0.884], ["Ga", 0.6738, 0.8032, 0.4163], ["O", 0.133, 0.8159, 0.1481], ["O", 0.731, 0.1371, 0.3006], ["O", 0.5656, 0.6908, 0.3959], ["O", 0.8424, 0.8917, 0.727], ["O", 0.0334, 0.1919, 0.9376], ["O", 0.1184, 0.9727, 0.3459], ["Ga", 0.8768, 0.2216, 0.5342], ["Ga", 0.4826, 0.6772, 0.2564], ["Ga", 0.0221, 0.8556, 0.0284], ["Ga", 0.046, 0.2264, 0.3422], ["O", 0.4799, 0.9856, 0.0055], ["Ga", 0.2741, 0.2609, 0.8654], ["O", 0.3967, 0.2851, 0.5921], ["O", 0.9353, 0.1791, 0.2342], ["Si", 0.3302, 0.8012, 0.4863], ["O", 0.3377, 0.8735, 0.797], ["O", 0.7322, 0.7247, 0.0797], ["O", 0.5929, 0.9264, 0.7274], ["Si", 0.8386, 0.9675, 0.8473], ["Ga", 0.1115, 0.0448, 0.9062], ["O", 0.9689, 0.7219, 0.9504], ["O", 0.7595, 0.822, 0.5459], ["Ga", 0.8541, 0.421, 0.3455], ["O", 0.7045, 0.9531, 0.1337], ["O", 0.3544, 0.2563, 0.3561]]}, "structure_after_r2scan": {"lattice_angstrom": [[11.624, 0.148, -0.483], [0.148, 11.473, 0.116], [-0.483, 0.116, 11.815]], "sites_fractional": [["O", 0.4121, 0.4781, 0.0295], ["O", 0.5392, 0.5383, 0.8114], ["O", 0.0933, 0.018, 0.0973], ["O", 0.4242, 0.2994, 0.8393], ["O", 0.7442, 0.1594, 0.0883], ["O", 0.807, 0.3541, 0.4672], ["O", 0.9768, 0.5182, 0.8589], ["Ga", 0.1038, 0.0892, 0.6102], ["O", 0.5951, 0.5576, 0.1838], ["O", 0.9202, 0.8227, 0.1647], ["O", 0.719, 0.6933, 0.8217], ["O", 0.153, 0.1854, 0.2294], ["O", 0.2168, 0.2259, 0.7049], ["O", 0.3313, 0.9798, 0.1466], ["Ga", 0.4835, 0.4323, 0.9027], ["O", 0.2019, 0.3893, 0.9066], ["Ga", 0.0788, 0.6274, 0.9011], ["Ga", 0.2561, 0.456, 0.0334], ["O", 0.0765, 0.5963, 0.2431], ["Si", 0.7992, 0.1993, 0.2126], ["O", 0.3588, 0.7615, 0.9696], ["Ga", 0.069, 0.4376, 0.2129], ["Si", 0.317, 0.1774, 0.6275], ["Ga", 0.3703, 0.0999, 0.0456], ["Ga", 0.8657, 0.938, 0.5955], ["O", 0.6205, 0.276, 0.6908], ["Ga", 0.2085, 0.6587, 0.1786], ["O", 0.3537, 0.6189, 0.2278], ["O", 0.7436, 0.9168, 0.9361], ["Ga", 0.7608, 0.3493, 0.7305], ["Ga", 0.9555, 0.6966, 0.281], ["Ga", 0.9216, 0.4299, 0.9657], ["O", 0.185, 0.6934, 0.8194], ["O", 0.9957, 0.7817, 0.4028], ["Si", 0.0756, 0.8863, 0.4429], ["Si", 0.4947, 0.222, 0.3247], ["Ga", 0.2825, 0.2708, 0.2202], ["O", 0.3336, 0.8925, 0.3458], ["O", 0.6079, 0.3815, 0.008], ["O", 0.0178, 0.3538, 0.3331], ["Ga", 0.9418, 0.1845, 0.8079], ["O", 0.7925, 0.0798, 0.5458], ["Ga", 0.7045, 0.2633, 0.9735], ["O", 0.0139, 0.9492, 0.5502], ["O", 0.5711, 0.2053, 0.4508], ["Ga", 0.4694, 0.9478, 0.2921], ["O", 0.2627, 0.1145, 0.9205], ["O", 0.5075, 0.0986, 0.2626], ["O", 0.0157, 0.1773, 0.4934], ["Ga", 0.5277, 0.4183, 0.1357], ["Ga", 0.6504, 0.0162, 0.0135], ["Ga", 0.4345, 0.9282, 0.7023], ["Ga", 0.0379, 0.1787, 0.0985], ["O", 0.6031, 0.9396, 0.4], ["O", 0.3657, 0.6897, 0.4802], ["O", 0.7369, 0.5002, 0.7096], ["O", 0.5938, 0.6796, 0.6451], ["Ga", 0.8182, 0.6866, 0.954], ["O", 0.0019, 0.3558, 0.0885], ["O", 0.2422, 0.0879, 0.5486], ["Ga", 0.7456, 0.5698, 0.1527], ["Ga", 0.1935, 0.9549, 0.2231], ["O", 0.812, 0.1026, 0.819], ["O", 0.3644, 0.2459, 0.0968], ["O", 0.1673, 0.8851, 0.9336], ["O", 0.5487, 0.3263, 0.257], ["Ga", 0.6732, 0.0789, 0.4272], ["Ga", 0.686, 0.8162, 0.6982], ["O", 0.2221, 0.4157, 0.1823], ["O", 0.8562, 0.5605, 0.2765], ["O", 0.5055, 0.8198, 0.1975], ["O", 0.8909, 0.2773, 0.6828], ["O", 0.1706, 0.5929, 0.0374], ["Si", 0.6443, 0.5907, 0.7507], ["O", 0.8135, 0.5344, 0.0209], ["Ga", 0.5044, 0.6204, 0.5163], ["O", 0.6131, 0.1486, 0.9104], ["Ga", 0.5268, 0.1894, 0.7815], ["O", 0.1972, 0.8373, 0.4996], ["O", 0.4185, 0.0973, 0.7076], ["Si", 0.2583, 0.8017, 0.8687], ["O", 0.0465, 0.0743, 0.7489], ["O", 0.4205, 0.8978, 0.5537], ["O", 0.9615, 0.963, 0.9304], ["Si", 0.7781, 0.8325, 0.1702], ["O", 0.7745, 0.7777, 0.2981], ["Ga", 0.4185, 0.8637, 0.0658], ["O", 0.7878, 0.3409, 0.2126], ["O", 0.5406, 0.4704, 0.5131], ["Ga", 0.5289, 0.3248, 0.5545], ["O", 0.8169, 0.324, 0.8888], ["Ga", 0.6845, 0.7989, 0.4147], ["O", 0.1507, 0.8088, 0.1667], ["O", 0.7614, 0.1369, 0.3235], ["O", 0.5785, 0.6848, 0.394], ["O", 0.8369, 0.8909, 0.7421], ["O", 0.0374, 0.1859, 0.9402], ["O", 0.0969, 0.9898, 0.3466], ["Ga", 0.8709, 0.2248, 0.5331], ["Ga", 0.4974, 0.6662, 0.2522], ["Ga", 0.0324, 0.8614, 0.0479], ["Ga", 0.0486, 0.1778, 0.342], ["O", 0.4896, 0.9953, 0.0095], ["Ga", 0.2642, 0.2633, 0.851], ["O", 0.3865, 0.2829, 0.5827], ["O", 0.9365, 0.1569, 0.2155], ["Si", 0.3314, 0.827, 0.474], ["O", 0.3133, 0.8778, 0.7724], ["O", 0.7361, 0.7251, 0.0845], ["O", 0.5867, 0.9227, 0.7422], ["Si", 0.8374, 0.9696, 0.8588], ["Ga", 0.1168, 0.0381, 0.9077], ["O", 0.9691, 0.7312, 0.963], ["O", 0.7607, 0.8224, 0.5545], ["Ga", 0.8631, 0.4068, 0.3403], ["O", 0.7043, 0.9492, 0.1522], ["O", 0.3649, 0.251, 0.3531]]}, "run_times": ["r²SCAN and HSE06 on the channel's crystal in our DFT code (8 atoms): 8 s on 16 vCPUs (Intel Xeon).", "melt, quench and vibrations of the glass with PET-MAD, 6 runs (117 atoms): 2,373 to 4,207 s each on 4 vCPUs (AMD EPYC).", "r²SCAN relaxation of the glass in our DFT code, 6 runs (117 atoms): 227 to 546 s each on 16 vCPUs (AMD EPYC, Intel Xeon).", "levels of the glass in our DFT code, once with HSE06 and twice with dielectric-dependent PBE0, 6 runs (117 atoms): 322 to 567 s each on 16 vCPUs (AMD EPYC).", "melt and quench of the insulator on the channel with PET-MAD, 10 runs (297 atoms): 1,371 to 3,341 s each on 16 vCPUs (AMD EPYC).", "r²SCAN relaxation of the stack in our DFT code, 10 runs (393 atoms): 191 to 1,178 s each on 16 vCPUs (AMD EPYC, Intel Xeon)."]}